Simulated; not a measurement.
{"formula": "URhIn", "space_group": "P-62m", "property": "electric field gradients and quadrupole couplings", "method": {"name": "r²SCAN", "program": "our DFT code", "known_error": "In our tests on 74 crystals, none a known magnet or with a U, 83 quadrupole couplings lay typically 10% from the measured ones, but small ones can be far off, and in four salts with nearly degenerate d orbitals Fe's Mössbauer splittings were mostly 1.6 to 3 times too large."}, "notes": ["The gradients are for atoms at rest. Vzz is the tensor's principal value of largest size. A coupling is the size of eQVzz/h, for the isotope's tabulated quadrupole moment Q (Stone, IAEA, INDC(NDS)-0833, 2021). A site's number counts its element's sites in the structure's order.", "Spin–orbit coupling is left out, which can move the gradients at and beside U and In. In our tests it moved some heavy elements' by next to nothing, and Bi's in Bi₂Se₃ by over half.", "The remaining notes are on the crystal's structure and ground state.", "A partly filled 5f shell has several states in r²SCAN, and a calculation can end in one that is up to 0.1 eV per atom above the lowest, with another gap and another ranking of the magnetic orders. In our tests, r²SCAN's volumes for metals with moments on uranium ran from 4% too small to 7% too large.", "DFT can miss strong correlation in the 5f bands of uranium, so the real states at the Fermi level may be quite different.", "r²SCAN can give a metal moments that are too large, or that the real one lacks, and can choose the wrong order."], "caution": "Some of these results are doubtful; see the notes after them.", "structure": {"cell": {"a": 7.492, "c": 3.949}, "sites": [["U", "3f", 0.4144, 0, 0], ["Rh", "1a", 0, 0, 0], ["Rh", "2d", "1/3", "2/3", 0.5], ["In", "3g", 0.749, 0, 0.5]], "relaxed_in": "r²SCAN", "starting_structure": "a calculated one from the Materials Project"}, "values": {"sites": {"U": {"Vzz_1e21_V_per_m2": null}, "Rh1": {"Vzz_1e21_V_per_m2": 4.1, "asymmetry": 0.14}, "Rh2": {"Vzz_1e21_V_per_m2": 15.6, "asymmetry": 0.18}, "In": {"Vzz_1e21_V_per_m2": 1.27, "asymmetry": 0.08, "Vzz_axis": "at right angles to c", "isotope": "115In", "quadrupole_coupling_size_MHz": 23.8, "highest_NQR_line_MHz": 3.96}}}, "ground_state": {"method": "r²SCAN", "program": "our DFT code", "energy_above_hull_meV_per_atom": 20, "magnetic_order": "antiferromagnetic"}, "repeats": [{"of": "a calculation of field gradients", "report": ["Where the record gives no value, any figure that this repeat has for it isn't a value either.", "Electric field gradients at In, by VASP in r²SCAN, for the crystal at rest. Vzz is the tensor's principal value of largest size, in 10²¹ V/m², and η its asymmetry. C_Q is the size of eQVzz/h, for ¹¹⁵In, which has spin 9/2 and Q = +772 mb. Every atom is held where it was in our DFT code's calculation of the field gradients.", "In: Vzz = +1.14 to +1.44 at right angles to c and η = 0.27 to 0.60, so ¹¹⁵In has C_Q = 21.3 to 26.9 MHz and its highest NQR line at 3.45 to 4.46 MHz. A coarser mesh of k-points changes it by 13%.", "Vzz at other sites: U −12.3 to −8.6 (with η = 1.00, so of unsure sign), Rh1 +3.68, Rh2 +16.8. Vzz at U is unsure, since the f shell may be partly filled, and this calculation can't be relied on for which of its orbitals are filled.", "Spin–orbit coupling is left out, which can move the gradients at and beside U and In.", "In our tests in r²SCAN, gradients of over 10²¹ V/m² differed between the two codes by 2.5% in the median, and by 14% or more at one site in ten.", "The number of sites follows from the structure, which the repeat holds, so it isn't checked."]}], "notes_on_the_results": {"notes": ["In 10²¹ V/m², Vzz comes out as +15.2 (asymmetry 0.01) at U. That isn't given as a value, since the f shell may be partly filled, and this calculation can't be relied on for which of its orbitals are filled.", "At In, a coarser mesh of k-points changes the gradient by 8%.", "Among the atoms of In, Vzz lies along 3 different directions.", "By Löwdin's projections, In's p orbital along the axis of Vzz holds 0.67 electrons, and the two across it 0.71 each on average. These counts move charge from anions to cations, so they compare only between sites with like neighbours, and to about 0.03 electron. In our tests an imbalance of under 0.2 electron followed the gradient poorly.", "At Rh1 and Rh2, a coarser mesh of k-points may change the gradient by up to a quarter, or by 0.04 × 10²¹ V/m² where it is small.", "The gradients are those of the magnetic state, whose order, uneven filling of the orbitals or slight distortion can give a site a gradient or an asymmetry that the structure's symmetry forbids. Where it makes a site's atoms differ, the largest is given. Vzz runs from +1.12 to +1.27 at In and from +6.2 to +15.2 at U. An NQR line leaves out the hyperfine field of that order, which would split it.", "The remaining notes are on the crystal's structure and ground state.", "The ground state's moments on uranium are the spins alone, without the orbital moments that spin–orbit coupling brings. The real moments on uranium, and their order, may be quite different, and in many such metals they vanish.", "In its magnetic order, a distortion strains the crystal by up to 0.3% and shifts atoms by up to 0.04 Å, which is averaged out in the structure that is given."]}, "run_times": {"this_property": ["Our DFT code, r²SCAN single point with electric field gradients, 2 runs (18 atoms, spin-polarised): 2.0 min (245 k-points) and 4.1 min (576 k-points) on 16 vCPUs (AMD EPYC).", "Our DFT code, r²SCAN single point (18 atoms, 245 k-points, spin-polarised): 7.0 min on 16 vCPUs (Intel Xeon).", "Together these used 3.5 vCPU-hours."]}}